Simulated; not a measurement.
{"formula": "VAs", "space_group": "Cmcm", "property": "orbital make-up of the electronic states", "method": {"name": "r²SCAN, with Löwdin's projections of the states", "program": "our DFT code", "known_error": "In our tests on 61 crystals, our DFT code and VASP agreed within 0.05 eV on a centre and 1 point on a share nine times in ten, but another choice of orbitals often changes a share by 10 to 60% of itself, and typically moves a centre by 0.1 eV, or by 0.3 for an early metal's d and 0.7 for a metal's p."}, "notes": ["Our DFT code projects the states on free atoms' orbitals, made orthogonal by Löwdin's method, and our own script averages over energy, so counts and shares are approximate.", "A shell's centre is the mean energy of the middle 80% of its filled states, over all its element's atoms, and its marks are the means around their 10% and 90% points. Its count includes its share of the bonds, so a formally empty shell has one too.", "Energies are from the Fermi level, and states are counted down to −17 eV. A shell may have gaps between its marks, so its centre is a mean and needn't be a level. Weight in a distant band can pull a mark far out, and the centre too.", "Densities of states are of both spins, and are converged to about 5%, except beside narrow peaks and in dips. Those at the Fermi level are averaged over about 0.1 eV, so beside a steep edge they take in its tail.", "The rest of the states lies in shells that aren't named, such as most elements' outer s, or in no orbital, as between the atoms. Most metals' empty p shells aren't projected on, so their neighbours' counts and shares take in part of that weight.", "The remaining notes are on the crystal's structure and ground state.", "A non-collinear magnetic order, of which none was calculated, may be lower.", "r²SCAN can give a metal moments that are too large, or that the real one lacks, and can choose the wrong order.", "r²SCAN's large moments on V made several metals' volumes over 5% too large in our tests."], "caution": "The crystal's structure or ground state is in some doubt; see the notes after the results.", "values": {"filled_shells": {"V 3d": {"electrons_per_atom": 3.9, "centre_eV": -1.93, "lower_mark_eV": -5.0, "upper_mark_eV": -0.5}, "As 4s": {"electrons_per_atom": 1.6, "centre_eV": -11.46, "lower_mark_eV": -12.5, "upper_mark_eV": -9.6}, "As 4p": {"electrons_per_atom": 3.8, "centre_eV": -3.6, "lower_mark_eV": -5.5, "upper_mark_eV": -1.8}}, "states_at_the_fermi_level_per_eV_per_atom": 0.29, "mean_states_per_eV_per_atom_in_ranges_from_the_fermi_level": {"−1.5 to 0 eV": 0.71, "−0.3 to 0 eV": 0.23, "0 to 0.3 eV": 0.32, "0 to 1.5 eV": 0.71}, "shares_at_the_fermi_level_percent": {"V 3d": 80, "As 4p": 16, "As 4s": 1, "the rest": 3}, "states_at_the_fermi_level_per_eV_per_atom_of_its_element": {"V 3d": 0.47, "As 4s": 0.006, "As 4p": 0.094}}, "structure": {"cell": {"a": 3.453, "b": 6.127, "c": 6.186}, "sites": [["V", "4a", 0, 0, 0], ["As", "4c", 0, 0.3328, 0.25]], "relaxed_in": "r²SCAN", "starting_structure": "a calculated one from the Materials Project"}, "ground_state": {"method": "r²SCAN", "program": "our DFT code", "energy_above_hull_meV_per_atom": 0, "magnetic_order": "antiferromagnetic"}, "notes_on_the_results": {"notes": ["Within 1.5 eV of the Fermi level the density of states, per eV and atom and averaged over about 0.1 eV, is highest (1.30) at −1.00 eV. It stays above half of that from −1.18 to −0.43 eV. Within 1.5 eV of the Fermi level it is lowest (0.21) at −0.15 eV.", "The remaining notes are on the crystal's structure and ground state.", "The crystal's relaxation moved far from the starting structure.", "The crystal's relaxation began in space group Pnma with 8 atoms in the primitive cell, and ended within 0.03 Å of the higher symmetry of space group Cmcm."]}, "run_times": {"this_property": ["Our DFT code, r²SCAN single point with density of states (8 atoms, 360 k-points, 2,299-point k-mesh for the density of states, spin-polarised): 33 s on 16 vCPUs (AMD EPYC)."]}}